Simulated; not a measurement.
{"material": "amorphous Si₄₆Al₃₅Ca₁₉ oxynitride with 32% N", "family": "silicate glasses and oxynitrides", "design": {"base": "Si", "second": "Al", "second_percent": 35, "third": "Ca", "third_percent": 19, "fourth": null, "fourth_percent": 0, "nitrogen": 32}, "nominal_atomic_percent": {"Al": 14.53, "Ca": 7.89, "N": 18.72, "O": 39.78, "Si": 19.09}, "method": "One cell of this glass, which learned potentials quenched from the melt and DFT then relaxed. One cell's values scatter about the glass's. Springs kept the hot anions from pairing. So fast a quench leaves more disorder than a real glass has, and the composition may really crystallise or unmix. VASP then calculated the cells in r²SCAN+rVV10 at one k-point, without spin. A cell counts as relaxed if no force is over 0.15 eV/Å. A learned potential proposes how the ions follow a strain or a field, and directions in which it slides are pinned. That can leave one cell's modulus a fifth too high. The moduli are Voigt's averages, an upper bound. Neighbours are counted within 1.32 times the cation's usual distance to its three nearest anions, and their means are over the cations. The mean bond length averages each kind of bond's median. The formation energy is from the elements' crystals and molecules, whose runs had their own cutoff and k-meshes, with no correction. The electrons' responses are plain r²SCAN's. The spectrum is of independent electrons on a finer mesh, with the empty bands raised by HSE06's shift. Tauc's line is fitted where α is 30,000 to 200,000 per cm, and no gap is given where it ends well below the cells' lowest transitions. The index is at 633 nm, from ε∞ in a finite field, with that spectrum's dispersion.", "check_against_measurements": {"summary": "Against measurements on dense films and bulk glasses of oxides and oxynitrides, this method's mean error, and its root-mean-square error in a change, were: density 1% low and 5% (45 cases); Young's modulus 18% low and 21% (29 cases); index 1% high and 3% (34 cases); dielectric constant κ 3% low and 37% (76 cases); Tauc gap 13% low and 23% (31 cases, and 1 with no value). Over amorphous materials of all sorts, they were 1% high and 2% for 50 bond lengths, and 1% high and 13% for 53 coordination numbers. No formation energy or thermal conductivity was compared.", "properties": {"density": {"bar": "met", "least_change_taken_as_resolved": "12%"}, "Young's modulus": {"bar": "missed, with an error in a change of 21% (23% among films), against a bar of 11% and 64% for predicting no change", "least_change_taken_as_resolved": "26%"}, "refractive index": {"bar": "missed, with an error in a change of 4.1% among films, against a bar of 3.5% and 19% for predicting no change", "least_change_taken_as_resolved": "7%"}, "dielectric constant κ": {"bar": "missed, with an error in a change of 37% (45% among films), against a bar of 15% and 90% for predicting no change", "least_change_taken_as_resolved": "45%"}, "Tauc gap": {"bar": "missed, with an error in a change of 23%, against a bar of 9% and 39% for predicting no change", "least_change_taken_as_resolved": "26%"}, "mean bond length": {"bar": "missed, with an error in a change of 2.7% among films, against a bar of 2% and 22% for predicting no change", "least_change_taken_as_resolved": "4%"}, "mean coordination number": {"bar": "missed, with an error in a change of 13% (15% among films), against a bar of 10% and 69% for predicting no change", "least_change_taken_as_resolved": "17%"}}}, "atoms_in_the_cell": {"Al": 15, "Ca": 8, "N": 19, "O": 40, "Si": 19}, "density_g_per_cm3": 2.703, "youngs_modulus_gpa": 103.354, "mean_coordination": 4.524, "mean_bond_length_angstrom": 1.959, "formation_energy_ev_per_atom": -2.476, "bulk_modulus_gpa": 73.78, "shear_modulus_gpa": 40.802, "failures": [], "structure_from_the_learned_potential": {"cubic_cell_side_angstrom": 11.016, "positions_angstrom": {"Al": [[0.271, 1.207, 9.514], [3.989, 8.972, 10.678], [6.434, 5.908, 1.561], [2.239, 4.112, 3.343], [10.646, 6.147, 6.502], [0.441, 2.688, 7.008], [0.557, 7.81, 8.484], [4.855, 10.96, 6.466], [8.506, 10.957, 8.82], [5.878, 8.717, 2.071], [9.62, 9.06, 6.293], [2.358, 5.269, 8.09], [2.503, 3.084, 9.514], [1.742, 9.401, 6.183], [1.44, 7.261, 4.175]], "Ca": [[6.048, 5.67, 7.127], [2.562, 1.25, 4.161], [6.772, 2.203, 5.357], [1.104, 6.927, 0.94], [5.596, 0.573, 10.496], [9.352, 4.227, 1.337], [8.812, 6.515, 4.071], [6.829, 7.839, 10.238]], "N": [[6.563, 9.962, 3.276], [9.371, 9.074, 2.732], [2.319, 5.907, 3.285], [5.792, 5.585, 10.862], [0.244, 1.79, 5.297], [3.101, 4.864, 9.678], [2.059, 3.393, 7.614], [5.566, 2.881, 0.546], [8.926, 3.405, 4.576], [8.108, 3.947, 10.386], [0.36, 8.15, 10.179], [0.061, 10.054, 5.839], [5.163, 5.496, 2.816], [7.23, 7.524, 1.696], [4.953, 0.766, 4.888], [1.282, 8.589, 2.786], [10.763, 4.209, 6.173], [6.136, 3.53, 8.843], [4.207, 8.004, 2.569]], "O": [[1.86, 8.899, 7.921], [7.029, 9.953, 9.196], [8.947, 8.73, 0.067], [3.913, 2.023, 9.246], [5.073, 0.905, 2.094], [4.641, 3.053, 6.699], [8.364, 8.623, 5.077], [0.273, 0.064, 3.343], [9.809, 6.583, 1.61], [6.982, 7.603, 7.995], [3.329, 2.942, 2.447], [8.443, 9.969, 7.308], [2.39, 8.135, 5.306], [8.923, 0.114, 4.511], [6.521, 4.716, 5.164], [0.932, 6.199, 7.845], [10.245, 7.796, 7.307], [5.78, 9.524, 6.701], [7.904, 1.49, 9.195], [10.996, 10.197, 0.951], [3.526, 10.374, 3.221], [10.467, 1.867, 8.156], [5.513, 9.398, 0.453], [3.294, 6.077, 0.964], [2.736, 9.363, 0.769], [3.555, 5.37, 6.764], [10.921, 6.744, 4.857], [1.589, 0.229, 9.04], [2.722, 3.444, 4.923], [8.234, 3.386, 7.322], [8.792, 5.778, 6.308], [10.031, 10.731, 9.715], [5.674, 1.019, 7.649], [3.946, 10.083, 9.317], [0.468, 3.676, 3.269], [1.09, 2.499, 10.361], [3.06, 10.676, 6.821], [4.182, 7.411, 9.925], [5.882, 2.968, 3.33], [7.56, 4.898, 2.57]], "Si": [[3.221, 3.799, 6.398], [6.954, 9.177, 7.702], [4.091, 5.896, 10.558], [5.156, 10.981, 3.468], [10.636, 3.267, 4.62], [10.59, 0.298, 4.842], [2.639, 10.288, 8.419], [2.913, 9.101, 2.365], [5.042, 2.418, 8.164], [8.862, 7.923, 1.515], [4.897, 2.552, 2.022], [10.439, 9.397, 10.663], [3.77, 6.373, 2.558], [6.266, 4.53, 3.604], [6.331, 3.966, 10.554], [8.187, 9.751, 3.871], [11.014, 9.697, 2.497], [7.852, 3.088, 8.927], [9.01, 4.173, 6.099]]}}, "structure_relaxed_by_dft": {"cubic_cell_side_angstrom": 10.997, "positions_angstrom": {"Al": [[0.263, 1.206, 9.501], [3.992, 8.954, 10.645], [6.432, 5.893, 1.561], [2.229, 4.103, 3.328], [10.617, 6.136, 6.502], [0.437, 2.687, 6.998], [0.548, 7.789, 8.479], [4.838, 10.949, 6.445], [8.486, 10.942, 8.803], [5.862, 8.699, 2.075], [9.595, 9.037, 6.282], [2.364, 5.261, 8.077], [2.507, 3.067, 9.502], [1.742, 9.386, 6.172], [1.431, 7.254, 4.174]], "Ca": [[6.024, 5.678, 7.104], [2.525, 1.253, 4.116], [6.768, 2.192, 5.353], [1.102, 6.889, 0.948], [5.599, 0.581, 10.51], [9.356, 4.197, 1.364], [8.776, 6.494, 4.079], [6.838, 7.827, 10.216]], "N": [[6.546, 9.954, 3.273], [9.351, 9.083, 2.731], [2.305, 5.901, 3.278], [5.794, 5.59, 10.841], [0.248, 1.788, 5.295], [3.115, 4.842, 9.659], [2.062, 3.382, 7.603], [5.568, 2.883, 0.541], [8.908, 3.399, 4.552], [8.108, 3.943, 10.374], [0.354, 8.119, 10.179], [0.059, 10.024, 5.822], [5.162, 5.488, 2.824], [7.221, 7.509, 1.729], [4.922, 0.784, 4.871], [1.272, 8.574, 2.776], [10.742, 4.208, 6.157], [6.141, 3.527, 8.824], [4.196, 7.992, 2.579]], "O": [[1.844, 8.889, 7.915], [7.01, 9.936, 9.178], [8.927, 8.722, 0.077], [3.917, 2.008, 9.224], [5.067, 0.899, 2.075], [4.639, 3.049, 6.681], [8.34, 8.605, 5.067], [0.268, 0.08, 3.336], [9.795, 6.578, 1.63], [6.968, 7.59, 7.976], [3.321, 2.937, 2.434], [8.425, 9.959, 7.29], [2.403, 8.128, 5.29], [8.899, 0.127, 4.518], [6.536, 4.702, 5.158], [0.929, 6.181, 7.835], [10.213, 7.782, 7.31], [5.762, 9.512, 6.674], [7.887, 1.483, 9.209], [10.978, 10.193, 0.949], [3.51, 10.367, 3.202], [10.438, 1.869, 8.145], [5.511, 9.369, 0.453], [3.301, 6.062, 0.966], [2.737, 9.34, 0.756], [3.55, 5.362, 6.737], [10.891, 6.749, 4.857], [1.589, 0.24, 9.03], [2.707, 3.436, 4.908], [8.227, 3.348, 7.296], [8.763, 5.769, 6.311], [10.012, 10.713, 9.7], [5.691, 1.021, 7.609], [3.952, 10.069, 9.292], [0.466, 3.657, 3.252], [1.081, 2.504, 10.349], [3.048, 10.667, 6.81], [4.167, 7.395, 9.891], [5.866, 2.953, 3.33], [7.552, 4.871, 2.554]], "Si": [[3.215, 3.785, 6.382], [6.935, 9.166, 7.681], [4.092, 5.883, 10.536], [5.137, 10.969, 3.46], [10.615, 3.257, 4.61], [10.573, 0.299, 4.844], [2.636, 10.274, 8.407], [2.901, 9.085, 2.353], [5.053, 2.413, 8.147], [8.844, 7.919, 1.532], [4.892, 2.548, 2.009], [10.423, 9.38, 10.647], [3.767, 6.359, 2.564], [6.261, 4.513, 3.598], [6.336, 3.971, 10.534], [8.162, 9.747, 3.869], [10.993, 9.688, 2.497], [7.855, 3.081, 8.913], [8.983, 4.165, 6.082]]}}, "run_times": ["melt and quench on the learned potential PET-MAD-S 1.6 (with VASP's single points, to correct its pressure), 6 runs (97 to 101 atoms): 5,399 to 7,620 s each on 4 vCPUs (AMD EPYC, Intel Xeon).", "r²SCAN+rVV10 relaxation in VASP, 6 runs (97 to 101 atoms): 286 to 587 s each on 16 vCPUs (AMD EPYC, Intel Xeon).", "r²SCAN response to a field in VASP, 4 runs (99 to 101 atoms): 839 to 1,953 s each on 16 vCPUs (AMD EPYC, Intel Xeon).", "r²SCAN+rVV10 force constants in VASP, 4 runs (99 to 101 atoms): 468 to 1,291 s each on 16 vCPUs (AMD EPYC, Intel Xeon).", "r²SCAN+rVV10 elastic constants in VASP, 6 runs (97 to 101 atoms): 562 to 1,413 s each on 16 vCPUs (AMD EPYC, Intel Xeon).", "HSE06 levels in VASP, 4 runs (99 to 101 atoms): 160 to 707 s each on 16 vCPUs (AMD EPYC).", "r²SCAN optical spectrum in VASP, 4 runs (99 to 101 atoms): 376 to 1,486 s each on 16 vCPUs (AMD EPYC, Intel Xeon)."]}